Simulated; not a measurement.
{"formula": "NaFeTiS3", "space_group": "P2_1/m", "property": "a calculation that gave no result", "of": {"calculation": "a fit to the energies of spin orders", "settings": {"transition": "Néel"}}, "method": {"name": "a fit to the energies of spin orders, for the crystal as relaxed in r²SCAN", "program": "The DFT code for the ground state"}, "notes": ["The remaining notes are on the crystal's structure and ground state.", "r²SCAN's large moments can open a gap in a chalcogenide or pnictide of Fe, Co or Ni that is really a metal, as FeSe is, though a real gap may also be over twice as wide.", "r²SCAN can choose the wrong magnetic order, or give one to a crystal that really has none.", "r²SCAN puts the magnetic metals Cr, Fe and Co too low in energy beside many of their compounds, so this crystal's energy above the hull may be too high."], "caution": "Some of these results are doubtful; see the notes after them.", "structure": {"cell": {"a": 7.625, "b": 3.559, "c": 8.915, "beta": 109.84}, "sites": [["Na", "2e", 0.224, 0.25, 0.2344], ["Fe", "2e", 0.0922, 0.25, 0.6148], ["Ti", "2e", 0.6891, 0.25, 0.159], ["S", "2e", 0.1008, 0.25, 0.8681], ["S", "2e", 0.5449, 0.25, 0.8585], ["S", "2e", 0.7731, 0.25, 0.4667]], "relaxed_in": "r²SCAN", "starting_structure": "a calculated one from the Alexandria database"}, "ground_state": {"method": "r²SCAN", "program": "dft", "energy_above_hull_meV_per_atom": 10, "magnetic_order": "antiferromagnetic"}, "notes_on_the_results": {"notes": ["Those differ slightly, which adds to the error of any difference between the runs, and can by itself fail a check.", "The calculation in r²SCAN gave no ordering temperature. The couplings were to be fitted to the energies of collinear orders. 17 runs were made, in cells of up to 24 atoms, of which 13 are left out, for moments that changed their sizes or directions. The k-meshes have 40 to 84 points. That leaves too few to fix the couplings, so there are no values. Spins that turn over or change size with their order don't follow a Heisenberg model."]}, "run_times": {"this_calculation": ["r²SCAN single point, 6 runs (24 atoms, spin-polarised): from 15 s (48 k-points) to 41 s (40 k-points) on 16 vCPUs (Intel Xeon), summing to 2.2 min.", "r²SCAN single point, 2 runs (12 atoms, 84 k-points, spin-polarised): 37 to 52 s each on 4 vCPUs (Intel Xeon).", "r²SCAN single point, 2 runs (12 atoms, 84 k-points, spin-polarised): 59 to 99 s each on 4 vCPUs (Intel Xeon).", "r²SCAN single point, 7 runs (24 atoms, spin-polarised): from 25 s (42 k-points) to 49 s (40 k-points) on 16 vCPUs (Intel Xeon), summing to 4.2 min.", "Together these used 2.0 vCPU-hours."]}}